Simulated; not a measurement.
{"formula": "Ta2V4Zn3N3", "space_group": "C2/c", "property": "orbital make-up of the electronic states", "method": {"name": "r²SCAN, with Löwdin's projections of the states", "program": "our DFT code", "known_error": "In our tests on 61 crystals, our DFT code and VASP agreed within 0.05 eV on a centre and 1 point on a share nine times in ten, but another choice of orbitals often changes a share by 10 to 60% of itself, and typically moves a centre by 0.1 eV, or by 0.3 for an early metal's d and 0.7 for a metal's p."}, "notes": ["Our DFT code projects the states on free atoms' orbitals, made orthogonal by Löwdin's method, and our own script averages over energy, so counts and shares are approximate.", "A shell's centre is the mean energy of the middle 80% of its filled states, over all its element's atoms, and its marks are the means around their 10% and 90% points. Its count includes its share of the bonds, so a formally empty shell has one too.", "What a shell has below the lowest energy that is counted, as in the 2s bands of N, O and F, is left out, so its count can be short.", "In our tests against measurement (in arXiv:1505.05245 and arXiv:2007.11150), r²SCAN put the d states of Zn and Cd 1.6 to 3.2 eV too high.", "Energies are from the Fermi level, and states are counted down to −12 eV, or −17 for Zn 3d. A shell may have gaps between its marks, so its centre is a mean and needn't be a level. Weight in a distant band can pull a mark far out, and the centre too.", "Densities of states are of both spins, and are converged to about 5%, except beside narrow peaks and in dips. Those at the Fermi level are averaged over about 0.1 eV, so beside a steep edge they take in its tail.", "The rest of the states lies in shells that aren't named, such as most elements' outer s, or in no orbital, as between the atoms. Most metals' empty p shells aren't projected on, so their neighbours' counts and shares take in part of that weight.", "These states are calculated without spin–orbit coupling, which would split Ta 5d."], "structure": {"cell": {"a": 8.77, "b": 5.068, "c": 13.054, "beta": 102.89}, "sites": [["Ta", "8f", 0.0436, 0.0829, 0.8812], ["V", "8f", 0.1074, 0.418, 0.0745], ["V", "8f", 0.225, 0.4145, 0.4253], ["Zn", "4e", 0, 0.4341, 0.25], ["Zn", "8f", 0.2414, 0.1584, 0.2492], ["N", "4c", 0.25, 0.25, 0], ["N", "8f", 0.0764, 0.2295, 0.4999]], "relaxed_in": "r²SCAN", "starting_structure": "a calculated one from the Open Quantum Materials Database"}, "values": {"filled_shells": {"Ta 5d": {"electrons_per_atom": 3.9, "centre_eV": -3.0, "lower_mark_eV": -7.3, "upper_mark_eV": -0.7}, "V 3d": {"electrons_per_atom": 3.9, "centre_eV": -2.67, "lower_mark_eV": -6.9, "upper_mark_eV": -0.5}, "Zn 3d": {"electrons_per_atom": 9.9, "centre_eV": -7.57, "lower_mark_eV": -8.2, "upper_mark_eV": -7.1}, "N 2p": {"electrons_per_atom": 4.1, "centre_eV": -6.57, "lower_mark_eV": -8.1, "upper_mark_eV": -4.6}}, "states_at_the_fermi_level_per_eV_per_atom": 0.46, "mean_states_per_eV_per_atom_in_ranges_from_the_fermi_level": {"−1.5 to 0 eV": 0.5, "−0.3 to 0 eV": 0.4, "0 to 0.3 eV": 0.54, "0 to 1.5 eV": 0.69}, "shares_at_the_fermi_level_percent": {"V 3d": 68, "Ta 5d": 19, "N 2p": 5, "Zn 3d": 1, "the rest": 7}, "states_at_the_fermi_level_per_eV_per_atom_of_its_element": {"Ta 5d": 0.52, "V 3d": 0.94, "Zn 3d": 0.022, "N 2p": 0.091}}, "ground_state": {"method": "r²SCAN", "program": "our DFT code", "energy_above_hull_meV_per_atom": 56, "magnetic_order": "none"}, "notes_on_the_results": {"notes": ["Within 1.5 eV of the Fermi level the density of states, per eV and atom and averaged over about 0.1 eV, is highest (0.82) at the upper end of that range. Within 1.5 eV of the Fermi level it is lowest (0.38) at −0.25 eV."]}, "run_times": {"this_property": ["Our DFT code, r²SCAN single point with density of states (24 atoms, 192 k-points, 1,350-point k-mesh for the density of states): 2.1 min on 16 vCPUs (Intel Xeon)."]}}